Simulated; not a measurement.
{"formula": "Ti3Ga2Al3", "space_group": "Pmmm", "property": "orbital make-up of the electronic states", "method": {"name": "r²SCAN, with Löwdin's projections of the states", "program": "our DFT code", "known_error": "In our tests on 61 crystals, our DFT code and VASP agreed within 0.05 eV on a centre and 1 point on a share nine times in ten, but another choice of orbitals often changes a share by 10 to 60% of itself, and typically moves a centre by 0.1 eV, or by 0.3 for an early metal's d and 0.7 for a metal's p."}, "notes": ["Our DFT code projects the states on free atoms' orbitals, made orthogonal by Löwdin's method, and our own script averages over energy, so counts and shares are approximate.", "A shell's centre is the mean energy of the middle 80% of its filled states, over all its element's atoms, and its marks are the means around their 10% and 90% points. Its count includes its share of the bonds, so a formally empty shell has one too.", "Energies are from the Fermi level, and states are counted down to −17 eV. A shell may have gaps between its marks, so its centre is a mean and needn't be a level. Weight in a distant band can pull a mark far out, and the centre too.", "Densities of states are of both spins, and are converged to about 5%, except beside narrow peaks and in dips. Those at the Fermi level are averaged over about 0.1 eV, so beside a steep edge they take in its tail.", "The rest of the states lies in shells that aren't named, such as most elements' outer s, or in no orbital, as between the atoms. Most metals' empty p shells aren't projected on, so their neighbours' counts and shares take in part of that weight."], "structure": {"cell": {"a": 3.878, "b": 4.006, "c": 8.016}, "sites": [["Ti", "1a", 0, 0, 0], ["Ti", "2s", 0.5, 0, 0.2652], ["Ga", "2r", 0, 0.5, 0.2399], ["Al", "1c", 0, 0, 0.5], ["Al", "1f", 0.5, 0.5, 0], ["Al", "1h", 0.5, 0.5, 0.5]], "relaxed_in": "r²SCAN", "starting_structure": "a calculated one from the Alexandria database"}, "values": {"filled_shells": {"Ti 3d": {"electrons_per_atom": 3.0, "centre_eV": -1.59, "lower_mark_eV": -4.5, "upper_mark_eV": -0.3}, "Ga 4s": {"electrons_per_atom": 1.1, "centre_eV": -7.05, "lower_mark_eV": -9.6, "upper_mark_eV": -3.2}, "Ga 4p": {"electrons_per_atom": 2.4, "centre_eV": -3.44, "lower_mark_eV": -7.3, "upper_mark_eV": -1.1}, "Al 3p": {"electrons_per_atom": 2.2, "centre_eV": -3.82, "lower_mark_eV": -8.4, "upper_mark_eV": -1.1}}, "states_at_the_fermi_level_per_eV_per_atom": 0.45, "mean_states_per_eV_per_atom_in_ranges_from_the_fermi_level": {"−1.5 to 0 eV": 0.59, "−0.3 to 0 eV": 0.61, "0 to 0.3 eV": 0.37, "0 to 1.5 eV": 0.62}, "shares_at_the_fermi_level_percent": {"Ti 3d": 75, "Al 3p": 11, "Ga 4p": 6, "Ga 4s": 1, "the rest": 8}, "states_at_the_fermi_level_per_eV_per_atom_of_its_element": {"Ti 3d": 0.9, "Ga 4s": 0.009, "Ga 4p": 0.11, "Al 3p": 0.13}}, "ground_state": {"method": "r²SCAN", "program": "our DFT code", "energy_above_hull_meV_per_atom": 20, "magnetic_order": "none"}, "notes_on_the_results": {"notes": ["Within 1.5 eV of the Fermi level the density of states, per eV and atom and averaged over about 0.1 eV, is highest (0.97) at the upper end of that range. Within 1.5 eV of the Fermi level it is lowest (0.36) at +0.15 eV."]}, "run_times": {"this_property": ["Our DFT code, r²SCAN single point with density of states (8 atoms, 405 k-points, 2,176-point k-mesh for the density of states): 14 s on 16 vCPUs (AMD EPYC)."]}}